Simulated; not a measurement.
{"formula": "Y2MnPt9", "space_group": "P4/mmm", "property": "Bader charges", "method": {"name": "r²SCAN, with Bader's analysis of the density", "program": "our DFT code", "known_error": "In our tests on over 100 crystals, our DFT code's and VASP's mean charges of an element differed by 0.01 e in the median, and by about 0.3 e at most, in perchlorates, where our DFT code's match a calculation with all the electrons."}, "notes": ["Sites are numbered by element in the order of the structure's list, and are given only where an element's atoms differ by 0.05 e or more.", "A Bader charge is not an oxidation state: in a salt it's usually smaller, and in an alloy it also counts how the atoms share the space.", "Our own script averages the atoms' charges, and gives any maximum of the density on a bond between two like atoms of a non-metal or metalloid to those atoms.", "Electrons between the atoms, as in an electride, count as an atom's unless the density has a maximum there.", "The values leave out spin–orbit coupling.", "The remaining notes are on the crystal's structure and ground state.", "r²SCAN can give a metal moments that are too large, or that the real one lacks, and can choose the wrong order."], "caution": "The crystal's structure or ground state is in some doubt; see the notes after the results.", "values": {"mean_charges_e": {"Y": 1.8, "Mn": 1.13, "Pt": -0.52}, "charges_of_unlike_sites_e": {"Pt1": -0.32, "Pt2": -0.59, "Pt3": -0.62, "Pt4": -0.49}, "mean_basin_volumes_Å3": {"Y": 12.0, "Mn": 9.8, "Pt": 18.2}}, "structure": {"cell": {"a": 4.045, "c": 12.086}, "sites": [["Y", "2g", 0, 0, 0.3282], ["Mn", "1a", 0, 0, 0], ["Pt", "1c", 0.5, 0.5, 0], ["Pt", "2e", 0, 0.5, 0.5], ["Pt", "2h", 0.5, 0.5, 0.328], ["Pt", "4i", 0, 0.5, 0.155]], "relaxed_in": "r²SCAN", "starting_structure": "a calculated one from the Alexandria database"}, "ground_state": {"method": "r²SCAN", "program": "our DFT code", "energy_above_hull_meV_per_atom": 21, "magnetic_order": "ferromagnetic", "kind_of_order_is_decided_in_this_method": false}, "notes_on_the_results": {"notes": ["The remaining notes are on the crystal's structure and ground state.", "The magnetic order is undecided, since the lowest states are too close to rank with confidence."]}, "run_times": {"this_property": ["Our DFT code, r²SCAN single point with Bader charges (12 atoms, 512 k-points, spin-polarised): 39 s on 16 vCPUs (AMD EPYC)."]}}